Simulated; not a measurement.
{"property": "charge levels of a point defect", "host": "wurtzite ZnO", "formula": "ZnO", "space_group": "P6_3mc", "defect": "Cl on a site of O", "symbol": "Cl_O", "method": "The defects' values and the gaps are calculated by DFT, and not measured. The main ones are the hybrid HSE06's, with PBE0's and r²SCAN's beside them where those were obtained. The program is the DFT code, a plane-wave PAW code, at 420 eV, with one mean-value k-point in each supercell. In every functional the cell is held at r²SCAN's lattice, and the host's sites and the distances between them are r²SCAN's. At each charge r²SCAN relaxed many starts in the small cell (sites, bonds made or broken, spins and random moves), and the best of those in the main cell. HSE06 then relaxed the best few at the charges that might be stable, with further starts where a carrier might settle on one atom. PBE0, whose gap is wider, relaxed HSE06's lowest states again. Charged cells have Kumagai and Oba's correction (Phys. Rev. B 89, 195205), by our own code, with the static permittivity. Band edges are the perfect crystal's in the same functional, a hybrid's from a coarse mesh plus r²SCAN's change to a fine one, and they aren't shifted to the measured gap. As a check of the size, r²SCAN's lowest structures were relaxed again in the large cell. There is no spin–orbit coupling, dispersion term or vibrational energy. Each run's spin is collinear and fixed. Open shells with no net spin were tried only on dangling bonds in a covalent crystal, or where some moments had turned over by themselves. Holes on separate anions were mostly tried only with parallel spins, so their net spin is undecided.", "known_error": "Against 60 measured levels of pairs, most of them in Si and none a deep one in an oxide, this method's HSE06 missed by 0.09 eV on average and by at most 0.42, so close levels or spins may be in the wrong order, and 14 of the 60 came out metastable or at or beyond a band's edge. Against 18 measured binding energies HSE06 missed by 0.21 eV on average and by at most 0.74, nearly always binding too strongly. Other functionals' values weren't checked against measurements. Levels in wide-gap oxides and nitrides are probably less sure, since they move with the share of exact exchange. The large cell moved about 95% of r²SCAN's levels and bindings by 0.09 eV or less, though it tends to move a layered host's further. Searching 61 defects again, with three times the random moves, found a lower state in HSE06 for 5 of them, by 0.2 to 0.5 eV, and at 7 of 183 stable charges.", "definitions": "Each charge has the lowest sites, shape and spin that were found for it, so a level may join states on unlike sites. Levels are thermodynamic. Stable charges, structures and unlabelled values are HSE06's. A level at or just beyond an edge is of a localised state, and may lie inside the real gap, above all where HSE06's is too narrow. Another functional's values are for the same charges, from its own valence band, and may lie outside its own gap. They're left out where no such state was obtained in it, or its lowest isn't counted. A state isn't counted if a carrier has over 30% of its weight spread on the far half of the atoms, so shallow, hydrogen-like levels are missing, and such a donor or acceptor shows as charged across the gap. Nor is one in which the host breaks down at an extreme charge, by joining its anions with more holes than the parts bring or by further atoms leaving their sites, though most that have a milder charge's shape do count, as do most pairs with v_O at +2. Such states weren't searched in full. A state's energy is its cell's less the perfect cell's, with its electrons exchanged at the valence band's top and no reservoir for its atoms. Its nearest atoms are in Å from its middle. An atom's moment is the spin in its share of the cell, which can be a neighbour's dangling bond's. A small v is a vacancy.", "notes_with_values_in_HSE06_unless_they_name_another_method": [], "band_gap_eV": {"HSE06": 2.53, "PBE0": 3.21, "r2SCAN": 1.24}, "stable_charges_in_HSE06": [1], "charge_transition_levels": [], "states": [{"method": "HSE06", "charge": 1, "stable_for_fermi_levels_eV": [0.0, 2.53], "net_spin_μB": 0, "structure": "One Cl lies on a 4-fold site of O, with 4 Zn at 2.37 to 2.41 Å.", "energy_eV": {"HSE06": -515.846}, "of_which_Kumagai_Oba_correction_eV": 0.257, "nearest_atoms": ["Cl 0.00 0.00 0.00", "Zn 0.00 2.24 0.80", "Zn -1.93 -1.13 0.79", "Zn 1.94 -1.13 0.79", "Zn 0.00 0.00 -2.41"]}], "search": {"charges_tried": [-1, 0, 1, 2, 3], "r2SCAN_relaxations_in_the_small_cell": 167, "r2SCAN_relaxations_in_the_main_cell": 5, "HSE06_relaxations": 5}, "host_crystal": {"lattice": "relaxed in r²SCAN", "primitive_cell_Å": ["3.2351 0.0000 0.0000", "-1.6176 2.8017 0.0000", "0.0000 0.0000 5.2112"], "atoms_Å": ["Zn 0.0000 1.8678 5.2096", "Zn 1.6176 0.9339 2.6040", "O 0.0000 1.8678 1.9767", "O 1.6176 0.9339 4.5823"], "static_permittivity_in_r2SCAN_xx_yy_zz": [8.8, 8.8, 9.7], "supercells": {"small": {"atoms": 72, "nearest_image_Å": 10}, "main": {"atoms": 140, "nearest_image_Å": 12.4, "matrix": [[2, 4, -1], [1, -3, -1], [-4, -3, -1]], "k_point": [0.23, -0.23, 0.25]}, "large": {"atoms": 280, "nearest_image_Å": 16}}}, "run_times": ["search of many r²SCAN relaxations, four at a time, in the small cell, 5 runs (72 atoms): 285 to 786 s each on 16 vCPUs (AMD EPYC).", "r²SCAN relaxation, in the main cell, 6 runs: 40 to 95 s each on 8 vCPUs (AMD EPYC).", "HSE06 band edges, in the primitive cell (4 atoms): 8 s on 32 vCPUs (AMD EPYC).", "r²SCAN band edges, in the primitive cell, 2 runs (4 atoms): 5 to 10 s each on 32 vCPUs (AMD EPYC).", "HSE06 relaxation, in the main cell, 6 runs: 5 to 23 s each on one H100.", "r²SCAN relaxation, in the large cell: 57 s on 32 vCPUs (AMD EPYC).", "r²SCAN relaxation, in the large cell: 6 s on one H100.", "PBE0 relaxation, in the main cell, 2 runs: 5 to 7 s each on one H100.", "PBE0 band edges, in the primitive cell (4 atoms): 7 s on 32 vCPUs (AMD EPYC)."]}